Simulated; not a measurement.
{"formula": "K3Pm2DySe6", "space_group": "C2/m", "property": "refractive index and optical absorption", "method": {"name": "r²SCAN+rVV10 by independent particles, moved to HSE06's gap, without excitons, local fields, phonons or spin–orbit coupling", "program": "our DFT code", "known_error": "We have no test with 4f electrons held in the core, and in our tests on 54 other crystals with direct gaps over 1.2 eV, it missed the refractive index measured below the gap by 3% on average."}, "notes": ["The 4f electrons of Pm and Dy are held in the core, so every transition from or to them is missing, and the real crystal can absorb light below these onsets.", "The onsets share the error of HSE06's gap. In our tests on six semiconductors with 4f electrons in the core, HSE06's gap was narrower than the measured one, mostly an edge of absorption, by 0.35 eV on average and by up to 0.6.", "Coordinates of k are in the reciprocal axes of the conventional cell.", "The remaining notes are on the crystal's structure and ground state.", "Pm and Dy are calculated as trivalent, with their 4f electrons held in the core, so those moments and levels are left out. Their PAW files are pslibrary's, regenerated with an added f projector that was set by agreement with VASP.", "The gap in r²SCAN+rVV10 is usually too narrow, but the 4f levels that are left out, above all Pr's and Tb's, can really lie inside a wide gap, and make the real one narrower still."], "values": {"refractive_index_at_long_wavelengths": 2.29, "electronic_permittivity": 5.25, "refractive_index_at_589_nm": 2.44, "refractive_index_at_589_nm_by_polarisation": {"perpendicular to the ab plane": 2.32, "along b": 2.51, "along a": 2.51}, "birefringence_at_long_wavelengths": 0.135, "birefringence_at_589_nm": 0.188, "abbe_number": 10, "onset_of_direct_absorption_at_1_per_μm_eV": 3.34, "onset_above_band_gap_eV": 0.68, "onset_of_direct_absorption_at_10_per_μm_eV": 3.46, "direct_absorption_at_589_nm_per_μm": 0, "efficiency_of_an_ideal_solar_cell_0.5_μm_thick_by_direct_absorption_percent": 1.6}, "structure": {"cell": {"a": 7.35, "b": 12.731, "c": 7.949, "beta": 107.96}, "sites": [["K", "2a", 0, 0, 0], ["K", "4g", 0, 0.332, 0], ["Pm", "4h", 0, 0.1665, 0.5], ["Dy", "2d", 0, 0.5, 0.5], ["Se", "4i", 0.2438, 0, 0.7114], ["Se", "8j", 0.2337, 0.3366, 0.711]], "relaxed_in": "r²SCAN+rVV10", "starting_structure": "a calculated one from the Alexandria database"}, "ground_state": {"method": "r²SCAN+rVV10", "program": "our DFT code", "energy_above_hull_meV_per_atom": 2, "magnetic_order_without_4f_moments": "none"}, "notes_on_the_results": {"notes": ["Every transition is moved up by 0.51 eV, which makes the least direct gap 3.13 eV, as in HSE06. The band gap in HSE06 is 2.65 eV, and without phonons nothing is absorbed between the two.", "The transition across r²SCAN+rVV10's least direct gap, at a point near k = (0, 0.85, 0), is forbidden or nearly so: its Kane energy 2|p|²/m is under 0.01 eV. The first transition at that point whose mean Kane energy is 1 eV or more lies 0.40 eV higher.", "Some polarisation reaches 1 per μm at 3.33 eV, and at 3.42 eV all of them do, a spread of 0.09 eV. The first polarisation lies along a and the last perpendicular to the ab plane, 87° apart.", "Up to 10 eV, the mean ε₂, smoothed by 0.1 eV, has peaks of 9.0 at 4.0 eV, 8.3 at 6.8 eV and 8.2 at 7.5 eV.", "Sunlight (AM1.5G) offers 4.5 mA/cm² above the band gap of 2.65 eV, of which a film 500 nm thick on a mirror, with no reflection at its front, absorbs 0.8 by direct transitions. With only the radiative loss of a perfect absorber with that gap, a film's efficiency would be 1.6%. With so indirect a gap a real film also absorbs with a phonon's help, as silicon does, and could be far more efficient."]}, "run_times": {"this_property": ["Our DFT code, HSE06 single point with band energies (12 atoms, 3×3×3 k-mesh, bands at 7 k-points): 1.9 min on 16 vCPUs (AMD EPYC).", "Our DFT code, r²SCAN+rVV10 single point with independent-particle optics (12 atoms, 48 k-points, 156 bands, k·p interpolation between the k-points): 2.5 min on 4 vCPUs (Intel Xeon).", "Our DFT code, r²SCAN+rVV10 single point with independent-particle optics (12 atoms, 48 k-points, 1 k-point for the optics, 42 empty bands): 58 s on 4 vCPUs (Intel Xeon).", "Together these used 44 vCPU-minutes."]}}